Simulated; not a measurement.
{"formula": "Ba2Ca", "space_group": "R-3m", "property": "Bader charges", "method": {"name": "r²SCAN, with Bader's analysis of the density", "program": "our DFT code", "known_error": "In our tests on over 100 crystals, our DFT code's and VASP's mean charges of an element differed by 0.01 e in the median, and by about 0.3 e at most, in perchlorates, where our DFT code's match a calculation with all the electrons."}, "notes": ["A Bader charge is not an oxidation state: in a salt it's usually smaller, and in an alloy it also counts how the atoms share the space.", "Our own script averages the atoms' charges, and gives any maximum of the density on a bond between two like atoms of a non-metal or metalloid to those atoms."], "caution": "Some of these results are doubtful; see the notes after them.", "values": {"mean_charges_e": null}, "structure": {"cell": {"a": 4.382, "c": 31.86}, "sites": [["Ba", "6c", 0, 0, 0.2282], ["Ca", "3a", 0, 0, 0]], "relaxed_in": "r²SCAN", "starting_structure": "a calculated one from the Open Quantum Materials Database"}, "ground_state": {"method": "r²SCAN", "program": "our DFT code", "energy_above_hull_meV_per_atom": 15, "magnetic_order": "antiferromagnetic"}, "notes_on_the_results": {"notes": ["A run for this analysis departs from the ground state's: the energy differs by over 25 meV per atom. So one of the two isn't converged, or they are in different states. For that reason its figures, which follow, don't count as the crystal's values.", "Bader charges, in e, as each element's mean: Ba +0.21 and Ca −0.43.", "The atoms' regions have mean volumes, in Å³, of: Ba 57.8 and Ca 61.0.", "The remaining notes are on the crystal's structure and ground state.", "DFT often gives a metal weak moments that the real one lacks, so this one's may not be real."]}, "run_times": {"this_property": ["Our DFT code, r²SCAN single point with Bader charges, 2 runs (3 atoms, 1,350 k-points, spin-polarised): 3.1 to 5.4 min each on 4 vCPUs (AMD EPYC)."]}}